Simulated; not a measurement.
{"formula": "Ag2Ga2Te3Se", "space_group": "C2", "property": "point defect", "of": {"defect": "Si on Ga's site"}, "method": {"name": "r²SCAN+rVV10 supercell at one k-point, searched from several starting structures in PBEsol, corrected for its size, and set against HSE06's band edges", "program": "VASP 6.6.1, with our DFT code for the band edges and the permittivity, and pydefect 0.10.1 for the correction", "known_error": "Twenty donors' levels were 0.15 eV from measured ones on average, but the seven deeper than 0.1 eV were 0.4 off and the worst 1.4; formation energies were 0.5 eV off for Schottky and Frenkel pairs, nearly all in halides, and a like calculation of neutral oxygen vacancies was 0.8 eV off."}, "notes": ["Charges from +1 to −1 were calculated, in a supercell of 48 atoms whose images lie 11.6 Å apart. There, at one mean-value k-point, away from Γ, VASP relaxed twelve defect structures with PBEsol, and then, with r²SCAN+rVV10, the best at each charge that the defect held. A relaxation stops, often at its first step in the second functional, once it is predicted to gain under 4 meV more in the first or 8 meV in the second, and that gain is counted. One that runs out of steps may have up to 50 meV left. The size correction (after Kumagai and Oba) uses a static permittivity of 11.6 to 12.0 by axis.", "The remaining notes are on the crystal's structure and ground state.", "r²SCAN+rVV10 puts Cu's and Ag's filled d levels too high, so such a compound's gap is typically 0.6 to 1.1 eV too narrow, and can close.", "With spin–orbit coupling a gap in r²SCAN+rVV10 is usually too narrow, so it needn't be nearer the real one than the gap without."], "caution": "Some of these results are doubtful; see the notes after them.", "values": {"host_band_gap_eV": 1.26, "stable_charges": [1, -1], "further_charges_may_be_stable": true, "transition_levels": [{"charges": "+1/-1", "above_valence_band_eV": 1.16, "below_conduction_band_eV": 0.1}], "formation_energy_with_fermi_level_at_valence_band_top_eV": {"+1": 0.16, "-1": 2.47}, "formation_energy_with_fermi_level_in_mid_gap_eV": 0.79, "growth_for_these_energies": {"favours_the_defect": "most", "chemical_potentials_from_elements_at_0_K_eV": {"Si": -0.2, "Ga": -0.72}, "in_equilibrium_with": ["the phases into which the crystal would decompose, in its place", "elemental Ag", "solid Ag₂Te from the Materials Project", "solid Ga₂Se₃ from the Materials Project", "solid AgGaTe₂ from the Materials Project", "solid AgGaSiSe₄ from our own calculations"]}}, "structure": {"cell": {"a": 13.197, "b": 6.291, "c": 6.198, "beta": 117.02}, "sites": [["Ag", "4c", 0.1179, 0, 0.857], ["Ga", "4c", 0.1218, 0.4778, 0.3822], ["Te", "2a", 0, 0.7118, 0], ["Te", "4c", 0.2499, 0.7345, 0.7341], ["Se", "2b", 0, 0.2663, 0.5]], "relaxed_in": "r²SCAN+rVV10", "starting_structure": "a calculated one from the Open Quantum Materials Database"}, "ground_state": {"method": "r²SCAN+rVV10", "program": "our DFT code", "energy_above_hull_meV_per_atom": 9, "magnetic_order": "none"}, "notes_on_the_results": {"notes": ["Aligned by the mean electrostatic potential, HSE06's valence-band top lies 0.28 eV below r²SCAN+rVV10's, and its conduction-band bottom 0.23 eV above r²SCAN+rVV10's, whose gap is 0.75 eV with the supercell's settings. These values leave out spin–orbit coupling, which narrows the ground state's gap by 0.14 eV. Unless it is said below, a deep level stays put while those edges move, so its depth changes by that edge's shift.", "The level (+1/−1) takes more than one electron at once, but there the charge 0 lies 0.09 eV higher by a hydrogen-like estimate, so near that a negative U isn't shown.", "At a charge of +1, it has 1 Se at 2.32 Å and 3 Te at 2.55 Å, where Ga had 1 Se at 2.44 Å and 3 Te at 2.62 Å. At a charge of −1, it has 1 Se at 2.48 Å, 2 Te at 2.71 Å and 2 Ag at 2.84 to 2.96 Å, where Ga had 1 Se at 2.44 Å and 3 Te at 2.62 Å (of which 1 Te is now 4.09 Å away), and lies 1.8 Å off the site.", "These energies put the crystal 9 meV per atom above its competing phases of other formulas, which is within the functional's error, so it is taken as level with them, which narrows the chemical potentials' range or fixes them.", "The level (+1/−1) lies so near the conduction-band bottom that the charge −1 may not be stable. Only the nearest neighbours are listed, so longer bonds may be left out."]}, "run_times": {"this_property": ["Our DFT code, r²SCAN single point, 2 runs (8 atoms): 12 s (48 k-points) and 27 s (180 k-points) on 4 vCPUs (AMD EPYC).", "Our DFT code, r²SCAN single point with band energies (8 atoms, 120 k-points, bands at 157 k-points): 16 s on 16 vCPUs (AMD EPYC).", "Our DFT code, r²SCAN single point with band energies, 2 runs (8 atoms): 22 s (120 k-points, bands at 5 k-points) and 23 s (75 k-points, bands at 4 k-points) on 4 vCPUs (AMD EPYC).", "Our DFT code, HSE06 single point with band energies (8 atoms, 75 k-points, bands at 1 k-point): 2.2 min on 16 vCPUs (AMD EPYC).", "Our DFT code, HSE06 single point (8 atoms, 75 k-points): 2.1 min on 16 vCPUs (AMD EPYC).", "Our DFT code, r²SCAN DFPT Γ-point phonons, permittivity and Born charges with their ground state (8 atoms, 180 k-points, further k-points of its own for the field's response): 4.6 min on 16 vCPUs (AMD EPYC).", "pydefect, finite-size charge corrections, 13 runs: 2 to 4 s each on 4 vCPUs (AMD EPYC), summing to 31 s.", "Its runs, timed or not, include those on the perfect crystal, and any on an element, but not those behind its hull of competing phases."]}}